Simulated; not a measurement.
{"formula": "Sc5Pd6Al", "space_group": "Immm", "property": "Bader charges", "method": {"name": "r²SCAN, with Bader's analysis of the density", "program": "our DFT code", "known_error": "In our tests on over 100 crystals, our DFT code's and VASP's mean charges of an element differed by 0.01 e in the median, and by about 0.3 e at most, in perchlorates, where our DFT code's match a calculation with all the electrons."}, "notes": ["Sites are numbered by element in the order of the structure's list, and are given only where an element's atoms differ by 0.05 e or more.", "A Bader charge is not an oxidation state: in a salt it's usually smaller, and in an alloy it also counts how the atoms share the space.", "Our own script averages the atoms' charges, and gives any maximum of the density on a bond between two like atoms of a non-metal or metalloid to those atoms.", "Electrons between the atoms, as in an electride, count as an atom's unless the density has a maximum there."], "values": {"mean_charges_e": {"Sc": 1.61, "Pd": -1.54, "Al": 1.19}, "charges_of_unlike_sites_e": {"Pd1": -1.47, "Pd2": -1.57}, "mean_basin_volumes_Å3": {"Sc": 10.6, "Pd": 23.8, "Al": 10.7}}, "structure": {"cell": {"a": 4.609, "b": 6.499, "c": 13.812}, "sites": [["Sc", "2a", 0, 0, 0], ["Sc", "4i", 0, 0, 0.3366], ["Sc", "4j", 0.5, 0, 0.168], ["Pd", "4h", 0, 0.2473, 0.5], ["Pd", "8l", 0, 0.2549, 0.1624], ["Al", "2d", 0.5, 0, 0.5]], "relaxed_in": "r²SCAN", "starting_structure": "a calculated one from the Alexandria database"}, "ground_state": {"method": "r²SCAN", "program": "our DFT code", "energy_above_hull_meV_per_atom": 24, "magnetic_order": "none"}, "run_times": {"this_property": ["Our DFT code, r²SCAN single point with Bader charges (12 atoms, 480 k-points): 16 s on 16 vCPUs (Intel Xeon)."]}}